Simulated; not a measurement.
{"formula": "ZrTi3C2", "space_group": "P-3m1", "property": "Bader charges", "method": {"name": "r²SCAN, with Bader's analysis of the density", "program": "our DFT code", "known_error": "In our tests on over 100 crystals, our DFT code's and VASP's mean charges of an element differed by 0.01 e in the median, and by about 0.3 e at most, in perchlorates, where our DFT code's match a calculation with all the electrons."}, "notes": ["A Bader charge is not an oxidation state: in a salt it's usually smaller, and in an alloy it also counts how the atoms share the space.", "Our own script averages the atoms' charges, and gives any maximum of the density on a bond between two like atoms of a non-metal or metalloid to those atoms.", "Electrons between the atoms, as in an electride, count as an atom's unless the density has a maximum there."], "caution": "The crystal's structure or ground state is in some doubt; see the notes after the results.", "structure": {"cell": {"a": 6.247, "c": 5.102}, "sites": [["Zr", "2d", "1/3", "2/3", 0.2688], ["Ti", "6i", 0.1678, 0.8322, 0.7793], ["C", "1a", 0, 0, 0], ["C", "3e", 0.5, 0, 0]], "relaxed_in": "r²SCAN", "starting_structure": "a calculated one from the Alexandria database"}, "values": {"mean_charges_e": {"Zr": 1.04, "Ti": 1.08, "C": -2.15}, "mean_basin_volumes_Å3": {"Zr": 18.1, "Ti": 13.5, "C": 13.9}}, "ground_state": {"method": "r²SCAN", "program": "our DFT code", "energy_above_hull_meV_per_atom": 78, "magnetic_order": "ferromagnetic", "kind_of_order_is_decided_in_this_method": false}, "notes_on_the_results": {"notes": ["The remaining notes are on the crystal's structure and ground state.", "The magnetic order is undecided, since a rougher run with opposed spins, which are slight within the atomic spheres, ended near or below parallel spins and wasn't followed up. DFT often gives a metal weak moments that the real one lacks, so this one's may not be real."]}, "run_times": {"this_property": ["Our DFT code, r²SCAN single point with Bader charges (12 atoms, 640 k-points, spin-polarised): 25 s on 16 vCPUs (AMD EPYC)."]}}